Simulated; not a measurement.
{"material": "amorphous Zr₆₇W₂₈Ir₅", "nominal_atomic_percent": {"Ir": 5.0, "W": 28.0, "Zr": 67.0}, "how_its_cells_were_made": "The learned potential PET-MAD-S 1.6 cooled 6 melts of about 100 atoms (starting temperature 2300 to 2700 K) at 19 to 54 K/ps, with its pressure corrected to DFT's, to 45% of their starting temperature, and then to 300 K in a few ps. VASP, in r²SCAN at one k-point, without spin, then relaxed each glass's atoms and volume at 0 K. So fast a quench leaves more disorder than a real glass has, and the composition may really crystallise or unmix.", "cells": 6, "density": {"method": "The volume that VASP's r²SCAN gave after the learned potential's quench.", "known_error": "Against 31 measured amorphous metals it was 3% high on average, and its root-mean-square error in a change was 9%.", "g_per_cm3": 9.79}, "resistivity": {"method": "Calculated by the Kubo–Greenwood formula, in r²SCAN without spin, by our plane-wave PAW DFT code, at 500 eV on a shifted 3×3×3 mesh. The formula's delta function is broadened to a half-width of 0.1 eV at 1/e of its height. The cells' conductivities are averaged over the axes and then over the cells. The structure is VASP's relaxed one, with no thermal motion, so the temperature enters only by the Fermi function. Spin–orbit coupling, localisation beyond the cell, and a real sample's impurities, voids and surfaces are left out.", "known_error": "It narrowly missed our bar on 93 measured amorphous metals with under 40% of Mn, Fe and Co. It was about 10% low on average, and the root-mean-square error of the logarithm was 26% (32% among films), against 53% for one constant. By a split made afterwards, the 71 that are based on transition metals give 21% against 28%, with 83% of clearly different pairs in the right order, where our bar is 85%. All ten that measure over 300 µΩ cm came out at 0.4 to 0.7 of that. Only one of the 93 held nitrogen, and none was a boride or phosphide of an early transition metal.", "numerical_tests": "In tests on other cells, a 4×4×4 mesh moved seven resistivities by −2 to +7%. In PBEsol, 200 atoms moved three glasses' by about 1%, and raised a better conductor's by 19%. Our own sum on VASP's matrix elements agreed within 3% in three cells, in r²SCAN and PBEsol.", "cautions": ["Some of these results are doubtful; see the notes after them."], "at_300_k_microohm_cm": 153.0, "its_standard_error_over_the_cells": 3.0, "by_cell_microohm_cm": {"1": 159.0, "2": 155.0, "3": 143.0, "4": 148.0, "5": 163.0, "6": 153.0}, "at_other_broadenings_microohm_cm": {"0.05 eV": 158.0, "0.2 eV": 147.0, "0.4 eV": 140.0}, "notes_on_the_results": {"cautions": ["In cell 5, Bragg reflections are stronger than in most of our glasses, and such partial order can lower the resistivity.", "In cells 1, 3, 5 and 6, the program found no broadening at which the conductivity is level at 300 K.", "Among the checked alloys that were calculated at 100 to 200 µΩ cm, one constant did as well as this method (22%), so a small difference from another such alloy may not be real."]}}, "thermal_conductivity": {"method": "The electrons' part is from the same Kubo–Greenwood sums, in r²SCAN without spin, by our plane-wave PAW DFT code. The vibrations' part is by the harmonic theory of Allen and Feldman, in r²SCAN without spin, by our plane-wave PAW DFT code. That relaxed the atoms of cells 1 and 2 again, and found the force constants by perturbation theory, at 500 eV and Γ with the levels smeared by 0.2 eV. They were interpolated to 4×4×4 wavevectors, and the theory's delta function was given a standard deviation of 0.43 to 0.45 meV. The structure is frozen at every temperature. Anharmonicity and the long free paths of sound waves are left out.", "known_error": "It failed our check on 17 totals from laboratories, with a root-mean-square error of the logarithm of 44%, against 42% for a guess from one resistivity for all. Without one paper's three Fe–Sn films, whose values are indirect, those are 27 and 39%. By a split made afterwards, the seven non-magnetic ones, all bulk glasses of Zr or Pd, give 9 and 15%, but are too few to judge by. The electrons' part has the resistivity's error. In five non-magnetic glasses the vibrations' part was 0.4 to 0.8 of what the measured total leaves after the Wiedemann–Franz law. Only room temperature was compared.", "cautions": ["Some of these results are doubtful; see the notes after them."], "total_at_300_k_w_per_m_k": 5.39, "electrons_part_at_300_k_w_per_m_k": 4.85, "their_lorenz_number_v2_per_k2": 2.48e-08, "vibrations_part_at_300_k_w_per_m_k": 0.54, "total_by_temperature_w_per_m_k": {"100 K": 2.04, "150 K": 2.9, "200 K": 3.73, "250 K": 4.56, "300 K": 5.39, "400 K": 7.06, "500 K": 8.76, "600 K": 10.5}, "notes_on_the_results": {"cautions": ["In cell 2, some interpolated modes away from Γ are imaginary, and are left out."]}}, "thermopower": {"method": "The same Kubo–Greenwood sums, in r²SCAN without spin, by our plane-wave PAW DFT code.", "known_error": "It isn't converged in the mesh or the broadening, and halving or doubling that flipped its sign in about a third of 270 alloys. In three papers' nine glasses, eight of them based on Ca or Ga, its sign was right, and its root-mean-square error was 4 µV/K, against 6 for guessing zero. It didn't follow their changes with composition.", "at_300_k_microvolt_per_k": 2.7, "its_standard_error_over_the_cells": 0.7, "at_other_broadenings_microvolt_per_k": {"0.05 eV": 1.6, "0.2 eV": 2.1}}, "density_of_states": {"method": "Our sums over the same levels, in r²SCAN without spin, by our plane-wave PAW DFT code, each broadened by exp(−x²/s²) with s = 0.15 eV, and counting both spins.", "known_error": "It wasn't checked against measurements. A measured Sommerfeld coefficient is larger than the bare one, by the electrons' coupling to vibrations and spins.", "at_the_fermi_level_per_ev_and_atom": 0.95, "bare_sommerfeld_coefficient_mj_per_k2_and_mole_of_atoms": 2.2, "by_depth_below_the_fermi_level_per_ev_and_atom": {"0.5 eV": 1.17, "1 eV": 1.28, "1.5 eV": 1.24, "2 eV": 1.05, "2.5 eV": 0.89, "3 eV": 0.93, "3.5 eV": 0.98, "4 eV": 0.74, "4.5 eV": 0.33, "5 eV": 0.19, "5.5 eV": 0.13, "6 eV": 0.1, "6.5 eV": 0.06, "7 eV": 0.04, "7.5 eV": 0.0, "8 eV": 0.0}}, "thermodynamics": {"method": "Our harmonic sums over the modes of cells 1 and 2, in r²SCAN without spin, by our plane-wave PAW DFT code, at constant volume and with no part for electrons or spins.", "known_error": "They weren't checked against measurements. They leave out anharmonicity, expansion, the glass transition and the configurational entropy.", "heat_capacity_j_per_g_k": {"100 K": 0.15, "150 K": 0.177, "200 K": 0.188, "250 K": 0.193, "300 K": 0.196, "400 K": 0.2, "500 K": 0.201, "600 K": 0.202}, "vibrational_entropy_at_300_k_j_per_k_and_mole_of_atoms": 39.5, "zero_point_energy_mev_per_atom": 24.4}, "notes_on_the_results": {"remarks": ["1 of the 6 melts showed Bragg peaks at first, and ended amorphous only when cooled again, faster."]}, "run_times": ["r²SCAN ground state and Kubo–Greenwood sums in our DFT code, 6 runs (98 to 102 atoms): 370 to 507 s each on 16 vCPUs (AMD EPYC, Intel Xeon).", "r²SCAN relaxation, perturbation theory and Allen–Feldman sums in our DFT code, 2 runs (98 to 102 atoms): 3,988 to 4,323 s each on 16 vCPUs (AMD EPYC)."]}